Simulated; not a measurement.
{"formula": "ScCrO3", "space_group": "Pnma", "property": "core-level binding energy in X-ray photoemission", "of": {"line": "O 1s"}, "method": {"name": "r²SCAN+U (U = 1 eV on Cr) without the valence electrons' spin–orbit coupling, with a core electron taken out of one atom in a supercell of 80 atoms, and the valence electrons relaxed (ΔSCF)", "program": "dft", "known_error": "We have set no line with a U against a measurement. Without one, r²SCAN's own energies in crystals with a gap were usually too high, by up to 1.3 eV for a 1s line and 3.8 for others."}, "notes": ["The spins were started in the crystal's antiferromagnetic order.", "Counted from the valence band's top, an energy tells as much of that top as of the atom's charge, and a spectrum that is counted from the Fermi level would lie higher.", "The sites of O are numbered as the structure lists them, and a value without a site is the mean over its atoms.", "The energies are the calculation's own, with no measured line to set their scale. In the supercell, the DFT code's search for a lower state of the electrons was off. Satellites, vibrations and surfaces are left out.", "The remaining notes are on the crystal's structure and ground state.", "In our tests on oxides, the gap in r²SCAN with a U missed measured ones by 0.5 eV on average, and was about as often too wide as too narrow.", "r²SCAN+U can choose the wrong magnetic order, or give one to a crystal that really has none."], "structure": {"cell": {"a": 5.359, "b": 7.403, "c": 5.026}, "sites": [["Sc", "4c", 0.0718, 0.25, 0.4748], ["Cr", "4a", 0, 0, 0], ["O", "4c", 0.4395, 0.25, 0.6388], ["O", "8d", 0.1911, 0.5701, 0.6847]], "relaxed_in": "r²SCAN+U (U = 1 eV on Cr)", "starting_structure": "a calculated one from the Materials Project"}, "values": {"binding_energy_from_the_valence_band_top_eV": 528.87, "binding_energy_from_the_valence_band_top_by_site_eV": {"O1": 528.85, "O2": 528.88}, "counted_from": "the valence band's top"}, "ground_state": {"method": "r²SCAN+U", "program": "dft", "energy_above_hull_meV_per_atom": 23, "magnetic_order": "antiferromagnetic"}, "notes_on_the_results": {"notes": ["The same calculation in plain r²SCAN gives a mean of 529.30 eV.", "The hole leaves the supercell charged. The DFT code adds 0.38 eV for its periodic images, with the electrons' permittivity of 5.8 to 6.1 that it gives in PBEsol+U."]}, "run_times": {"this_property": ["r²SCAN+U single point (20 atoms, 32 k-points, spin-polarised): 16 s on 4 vCPUs (AMD EPYC).", "PBEsol+U DFPT permittivity and Born charges with their ground state (20 atoms, 96 k-points, further k-points of its own for the field's response, spin-polarised): 54 s on 16 vCPUs (AMD EPYC).", "pydefect, image-charge correction: 2 s on 4 vCPUs (AMD EPYC).", "r²SCAN+U ΔSCF core-level binding energy from a ground state and a core-hole run, 2 runs (80 atoms, 8 k-points, spin-polarised): 2.2 to 3.6 min each on 16 vCPUs (AMD EPYC).", "r²SCAN single point (20 atoms, 32 k-points, spin-polarised): 13 s on 4 vCPUs (AMD EPYC).", "r²SCAN ΔSCF core-level binding energy from a ground state and a core-hole run, 2 runs (80 atoms, 8 k-points, spin-polarised): 2.0 to 3.0 min each on 16 vCPUs (AMD EPYC).", "Together these used 3.2 vCPU-hours."]}}